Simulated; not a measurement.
{"formula": "InSiS3", "space_group": "C2/m", "property": "effective masses", "method": {"name": "r²SCAN+rVV10 without spin–orbit coupling or phonons, as the bare bands' conductivity masses, averaged over each edge's carriers at 300 K", "program": "The DFT code and BoltzTraP2 26.3.1", "known_error": "In our tests against HSE06 with spin–orbit coupling, r²SCAN's mean masses were 8% off for the electrons of 12 semiconductors and 13% off for the holes of nine, which were mostly too light."}, "notes": ["The layers lie in the ab plane.", "A carrier's mass is the harmonic mean over directions.", "The distance to the next band is the least at one k-point, among the states within 0.1 eV of the edge.", "Coordinates of k are in the reciprocal axes of the conventional cell.", "The remaining notes are on the crystal's structure and ground state.", "The gap in r²SCAN+rVV10 is typically 20 to 30% too narrow, by our tests."], "values": {"electron_mass_mₑ": 0.48, "electron_masses_by_direction_mₑ": {"along b": 0.19, "at 3° from the normal to the bc plane": 1.2, "at 3° from c": 4.6}, "electron_mass_within_layers_mₑ": 0.33, "electron_density_of_states_mass_mₑ": 1.2, "effective_density_of_conduction_states_at_300_K_per_cm3": 3.3e+19, "conduction_bottom_at": "near k = (0.92, 0, 0.28)", "distance_to_the_next_conduction_band_eV": 0.13, "hole_mass_mₑ": 2.1, "hole_masses_by_direction_mₑ": {"along b": 1.3, "at 22° from c": 2.4, "at 18° from [101]": 4.4}, "hole_mass_within_layers_mₑ": 1.9, "hole_density_of_states_mass_mₑ": 4.8, "effective_density_of_valence_states_at_300_K_per_cm3": 2.6e+20, "valence_top_at": "zone-boundary point k = (0, 0, 0.5)", "distance_to_the_next_valence_band_eV": 0.13}, "structure": {"cell": {"a": 11.987, "b": 3.532, "c": 10.344, "beta": 91.49}, "sites": [["In", "4i", 0.0937, 0, 0.082], ["Si", "4i", 0.3942, 0, 0.2956], ["S", "4i", 0.1464, 0, 0.5897], ["S", "4i", 0.3091, 0, 0.1141], ["S", "4i", 0.4303, 0, 0.7359]], "relaxed_in": "r²SCAN+rVV10", "starting_structure": "a calculated one from the Alexandria database"}, "ground_state": {"method": "r²SCAN+rVV10", "program": "dft", "energy_above_hull_meV_per_atom": 61, "magnetic_order": "none"}, "notes_on_the_results": {"notes": ["The remaining notes are on the crystal's structure and ground state.", "The crystal lies 61 meV per atom above another structure of this formula, one built by analogy with a form of InSiTe₃, in space group P-31m."]}, "run_times": {"this_property": ["r²SCAN+rVV10 single point with band energies, 5 runs (10 atoms, 60 k-points): from 7 s (bands at 85 k-points) to 14 s (bands at 320 k-points) on 16 vCPUs (AMD EPYC), summing to 56 s.", "r²SCAN+rVV10 single point with band energies (10 atoms, 60 k-points, bands at 2 k-points): 7 s on 4 vCPUs (AMD EPYC).", "BoltzTraP2, band interpolation and Boltzmann transport (10 atoms, 5 bands, 586 irreducible k-points): 6 s on 4 vCPUs (Intel Xeon).", "Together these used 16 vCPU-minutes."]}}